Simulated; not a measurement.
{"film": "amorphous InGaZnO₄ of low density (4.75 g/cm³)", "defect": "one H in an oxygen vacancy", "method": "Plane-wave PAW DFT in VASP 6.6.1, with the potentials In_d, Ga_d_GW, Zn, O and H, at 450 eV, in a periodic amorphous cell of about 72 metal atoms, made self-consistent at the one k-point (¼, ¼, ¼). Each run begins with a rough one in PBEsol, which in a charged cell gives a BRMIX warning, as it starts from neutral atoms. Every run is a single point at a structure that r²SCAN relaxed in our DFT code, in a cell that a learned potential had quenched. A defect's structure is a minimum from a search about one site. It needn't be the lowest there, nor its charge the stable one. The cell has one defect for about 100 O, and a uniform background cancels any charge. Its O are matched to the perfect film's by the least movement, which also names any vacant site, and a distance from the defect is from the nearest of that site and its H. r²SCAN and LAK are meta-GGAs, and HSE06 is a screened hybrid. A quadrupole coupling, as NMR sees it, is C_Q = eQV_zz/h, where V_zz is the largest principal value in size of the electric field gradient at the nucleus, with the atoms at rest and no spin. η is that tensor's asymmetry, from 0 to 1, and near 1 the sign of C_Q means little. Q is 2.85783 for ²H, −25.58 for ¹⁷O, 772 for ¹¹⁵In, 107 for ⁷¹Ga and 122 for ⁶⁷Zn, in mb (Pyykkö, Mol. Phys. 116, 1328, 2018), the last good to 8%. The cores are frozen, so their polarisation is left out. The atoms described are any H, any hydroxyl's O, the nearest metal to any H on metal and, where electrons are trapped, the nearby metal or pair of metals whose spheres gain most s electrons in r²SCAN. Beside an H, those must also match the metals that hold the electrons in our DFT code. If that leaves no O or no metal, the most changed one is added, which is that within 4 Å whose 1s level the defect moves most, up or down. In, Ga and Zn count as bonded to O within 2.65, 2.35 and 2.5 Å, and to H within 2.45, 2.2 and 2.25, and H to O within 1.3.", "film's_making": "The film is modelled by 8 cubic, periodic and stoichiometric cells of 168 atoms, with no surface and no hydrogen of their own. A learned potential cooled each from a melt, at 10 K/ps from 1,900 to 700 K, in a swollen box that it then released, which left it less dense, with wider voids. r²SCAN relaxed the cells to zero pressure, though a cube keeps a shear stress of about 1 GPa, and aged them: it put a vacancy (neutral, and +2) or a proton at each O, or a hydride beside each metal atom, relaxed, undid that and relaxed again, and kept any form that was over 0.04 eV lower with no O–O or metal–metal bond. A wider search can still find lower ones. A sputtered or ALD film isn't made so, and its structure may differ.", "known_errors": "Against PySCF's r²SCAN with all electrons in 11 small molecules, the gradients at In, Ga and Zn were on average 10 to 12% too small with the usual potentials, and 2 to 4% with semicore ones, which free the next s and p shells. With either they were about 4% too small at O, and 3% too large at H. In four cells of amorphous InGaZnO₄, semicore potentials raised In's by 10%, Ga's by 9% and Zn's by 4%. No value here is corrected for that. In five defects' cells with the usual potentials, a cutoff of 600 eV or four k-points moved an element's in r²SCAN by under 1% on average. No larger cell was tried, and no second code has repeated a film.", "lab_check": "Against seven measured couplings of Zn, Ga and O in crystalline oxides and hydroxides, r²SCAN's median miss was 20%, which misses our bar of 15%, LAK's 20% and HSE06's 18%. r²SCAN's were 20 to 26% too small at three Ga, 43% at the one Zn, and up to 17% too large at three O. With semicore potentials, which we tried afterwards, its median miss was 18%. We found none at In or H, or in a film.", "series": "Quadrupole couplings: single H atoms in oxygen vacancies in amorphous InGaZnO₄ of low density (4.75 g/cm³)", "cell": {"name": "cell 3, site 135", "atoms_with_no_defect": "In24 Ga24 Zn24 O96", "side_Å": 13.65, "film's_density_g/cm³": 4.75}, "charge": "+1", "hydrogen_is": "H on metal", "metals_about_the_vacant_site_in_the_perfect_film": "In2Ga", "atoms_within_4_Å_of_the_defect_or_described_below,_by_their_numbers_in_this_cell,_xyz_in_Å": "the vacant site: 0.93 -0.19 -0.19; H 167: 0.00 0.00 0.00; Ga 45: 0.44 -0.31 1.47; In 16: 2.26 1.47 -0.05; O 117: 2.30 0.00 1.47; O 82: 1.32 1.55 -2.01; O 146: 0.15 -2.06 2.03; O 137: -0.27 0.82 2.77; O 128: 1.97 -3.09 -0.42; Zn 56: 0.04 -3.28 0.55; O 159: 1.35 2.91 1.02; O 122: 4.13 0.95 -0.61; In 15: 1.54 0.11 -3.54; In 0: 0.97 -3.17 -2.20; O 152: -0.81 -3.32 -1.12; In 19: -0.27 2.85 2.52; O 103: 0.97 -1.83 -3.71; O 126: -3.42 1.60 1.03", "about_this_form": ["The film doesn't go back once this defect is undone, so its changes include a lasting rearrangement."], "nuclei": [{"nucleus": "²H of atom 167", "is": "an H on metal", "neighbours_(and_how_many_O_each_metal_has)": "Ga at 1.57 Å (3 O); nearest O at 2.73 and 2.86 Å", "C_Q_MHz": {"r²SCAN": 0.07, "LAK": 0.073, "HSE06": 0.071}, "η": {"r²SCAN": 0.06, "LAK": 0.06, "HSE06": 0.06}}, {"nucleus": "¹⁷O of atom 128", "is": "the most changed O within 4 Å", "neighbours_(and_how_many_O_each_metal_has)": "Ga at 1.82 Å (4 O), In at 2.05 Å (4 O), Zn at 2.17 Å (4 O)", "from_the_defect_Å": 3.08, "in_the_perfect_film": "Ga at 1.78 Å (4 O), Zn at 2.03 Å (4 O), In at 2.07 Å (4 O)", "moved_from_there_Å": 0.13, "in_the_perfect_film_in_r²SCAN": {"C_Q_MHz": 4.74, "η": 0.96}, "C_Q_MHz": {"r²SCAN": 4.42, "LAK": 4.0, "HSE06": 4.64}, "η": {"r²SCAN": 0.57, "LAK": 0.57, "HSE06": 0.59}}, {"nucleus": "⁷¹Ga of atom 45", "is": "the nearest metal to an H on metal", "neighbours": "O at 1.86, 1.86 and 1.89 Å; H at 1.57 Å; nearest metal In at 2.97 Å", "from_the_defect_Å": 1.57, "in_the_perfect_film": "O at 1.82, 1.82, 1.84 and 1.87 Å; nearest metal Ga at 3.04 Å", "moved_from_there_Å": 0.85, "in_the_perfect_film_in_r²SCAN": {"C_Q_MHz": 9.6, "η": 0.73}, "C_Q_MHz": {"r²SCAN": -17.9, "LAK": -17.5, "HSE06": -18.2}, "η": {"r²SCAN": 0.32, "LAK": 0.34, "HSE06": 0.33}}], "other_atoms_within_4_Å": {"columns": "the atom (and its neighbours), its distance from the defect in Å, C_Q in MHz in the perfect film in r²SCAN, the same here in r²SCAN, LAK and HSE06, and η here in r²SCAN", "rows": ["In 16 (4 O) 2.13 266 -381 -376 -405 0.93", "O 117 (InGaZn) 2.16 4.91 4.02 3.64 4.25 0.63", "O 82 (In2Ga) 2.55 5.71 6.16 5.72 6.41 0.04", "O 146 (Ga2Zn) 2.89 4.92 4.32 3.98 4.47 0.54", "O 137 (InGaZn) 2.90 4.95 5.40 4.91 5.64 0.50", "Zn 56 (4 O) 3.30 -24.8 -30.2 -30.3 -31.6 0.86", "O 159 (In2Zn) 3.36 -4.19 -4.71 -4.33 -4.98 0.84", "O 122 (In2Zn) 3.42 -3.24 4.47 4.06 4.68 0.46", "In 15 (4 O, was 5 O) 3.42 -140 234 228 246 0.34", "In 0 (4 O) 3.59 -233 -196 -194 -207 0.87", "O 152 (InZn2) 3.60 3.98 3.73 3.54 3.82 0.34", "In 19 (5 O) 3.82 -175 -107 -106 -113 0.59", "O 103 (In2Zn) 3.89 5.40 5.47 5.09 5.64 0.51", "O 126 (InGa2) 3.91 3.82 3.89 3.63 3.94 0.25"]}, "run_times": ["r²SCAN ground state, with core levels and field gradients, in VASP, 2 runs (168 atoms): 928 to 964 s each on 16 vCPUs (AMD EPYC, Intel Xeon).", "LAK ground state, with core levels and field gradients, in VASP (168 atoms): 605 s on 16 vCPUs (Intel Xeon).", "HSE06 ground state, with core levels and field gradients, in VASP (168 atoms): 2,878 s on 16 vCPUs (AMD EPYC)."]}